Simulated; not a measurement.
{"material": "Sc₅Pb₃ on 6H-SiC(000-1)", "family": "contacts to silicon carbide", "design": {"semiconductor": "6H-SiC", "face": "(000-1)", "contact": "Sc5Pb3"}, "name": "Sc₅Pb₃ on 6H-SiC(000-1)", "semiconductor": "6H-SiC", "semiconductor_face": "(000-1)", "contact": "Sc5Pb3", "contact_structure": "relaxed from COD 2310215", "contact_space_group": "P6_3/mcm", "spin": "none, so any magnetic order is left out", "terminating_element": null, "segregated_element": null, "method": "Periodic cells of alternating semiconductor and contact, each with two interfaces and its own orientation of the contact, which takes the strain. The learned potential PET-MAD chose each cell's endings and arrangement. Our DFT code then relaxed all but the semiconductor's middle in r²SCAN (PAW, 480 eV). A barrier joins r²SCAN's Fermi level to the bulk's HSE06 band edges through the electrostatic potential in that middle, with spin–orbit coupling in the valence edge. It is the named face's, and the interface energy is the mean of that face's and the opposite one's. The interface energy is against the bulk semiconductor and the strained contact, whose strain energy is the learned potential's, at the chemical potentials given, which are in the middle of any range that is left free, and against the pure element for any added atoms. That with no reservoir has each cell at the potentials that favour it least, of those that the two crystals allow. A relaxation has settled once its forces are under 0.12 eV/Å and the next step promises under 0.03 eV, or once they are under 0.35 eV/Å and two steps have gained under 0.03 eV.", "check_against_measurements": {"summary": "This method failed its comparison with measurements on such contacts. Against 8 published barriers of cleanly laid or reacted contacts on bare 6H-SiC, it was 0.39 eV off (root mean square), and 0.18 eV too high on average. Seven more, on oxygen-covered 3C-SiC, were 0.71 eV too low. Over all 15, the difference between two contacts was 0.51 eV off, which is worse than the 0.41 eV of predicting none, and had the right sign in only 12 of 23 pairs that differ by 0.2 eV or more. Most compounds, and interface energies, are unchecked. The calculated gaps are 0.11 to 0.14 eV under the measured ones in Hara's thesis (Kyoto University). So these values are this method's, and aren't known to be a real contact's.", "properties": {}}, "notes": ["on this polar face the barrier is rough, as the potential's slope in the semiconductor's middle is followed in a straight line to the face", "every interface is clean and at 0 K; the search lets the outer 3 to 4 Å of each crystal mix, which for a reactive metal can take up most or all of the contact, as that may be only 11 Å thick", "the search is short and can miss the lowest arrangement, and the barriers have no image lowering or band bending", "the k-mesh is shifted to leave out the zone's centre, so states at a band's very edge aren't sampled; a negative barrier means that the Fermi level lies in the band, and its size is rough", "VASP supplied the band edges' small steps from the k-mesh to the true extrema, and the spin–orbit shift", "the search could add or remove outer atoms, so the element that meets the contact needn't be the one that usually ends this face"], "caution": "Some of these results are doubtful; see the notes after them.", "electron_barrier_eV": 0.82, "hole_barrier_eV": 2.09, "hse06_band_gap_eV": 2.91, "interface_energy_J_per_m2": 1.09, "interface_energy_with_no_reservoir_J_per_m2": 1.2, "values_are": "means over the cells", "cells_without_a_result": 0, "barrier_standard_error_eV": 0.27, "barrier_standard_error_is": "from the 0.27 eV by which such a contact's cells usually scatter", "chemical_potentials_against_the_elements_eV": {"Si": -0.36, "C": -0.36, "Sc": -0.5, "Pb": -0.83}, "cells": [{"contact_face": "(0001)", "contact_strains_percent": [-4.3, -4.3], "area_angstrom2": 57.4, "formula": "C64Pb11Sc20Si64", "electron_barrier_eV": 0.82, "hole_barrier_eV": 2.09, "interface_energy_J_per_m2": 1.09, "rough_electron_barrier_at_the_opposite_face_eV": 0.86, "k_mesh": [4, 4, 1], "largest_force_eV_per_angstrom": 0.094, "relaxation_settled": true, "thickest_mixed_layer_angstrom": 1.8, "contact_atoms": 31, "contact_atoms_over_3.6_angstrom_from_the_semiconductors": 13, "structure_from_the_learned_potential": {"lattice_angstrom": [[6.153, 5.329, 0.0], [-7.692, 2.664, 0.0], [-4.486, -1.147, 36.095]], "species": ["Pb", "Pb", "Sc", "Sc", "Pb", "Sc", "Pb", "Sc", "Pb", "Sc", "Sc", "Sc", "C", "Sc", "Si", "Si", "Si", "Si", "Si", "Si", "Si", "C", "C", "C", "C", "C", "C", "C", "Si", "Si", "Si", "Si", "Si", "Si", "Si", "C", "C", "C", "C", "C", "C", "C", "Si", "Si", "Si", "Si", "Si", "Si", "Si", "C", "C", "C", "C", "C", "C", "C", "Si", "Si", "Si", "Si", "Si", "Si", "Si", "C", "C", "C", "C", "C", "C", "C", "Si", "Si", "Si", "Si", "Si", "Si", "Si", "C", "C", "C", "C", "C", "C", "C", "Si", "Si", "Si", "Si", "Si", "Si", "Si", "C", "C", "C", "C", "C", "C", "C", "Si", "Si", "Si", "Si", "Si", "Si", "Si", "C", "C", "C", "C", "C", "C", "C", "Si", "Si", "Si", "Si", "Si", "Si", "Si", "C", "C", "C", "C", "C", "C", "C", "Si", "Si", "Si", "Si", "Si", "Si", "Si", "C", "C", "C", "C", "C", "C", "C", "Sc", "Sc", "Sc", "Sc", "Sc", "Si", "Pb", "Pb", "Pb", "Sc", "Sc", "Pb", "Pb", "Pb", "Sc", "Sc", "Sc", "Sc", "Sc"], "cartesian_positions_angstrom": [[-1.177, 2.435, -17.267], [3.455, 5.06, -15.59], [0.154, 0.122, -15.744], [0.943, 3.583, -15.714], [-4.84, 3.688, -15.341], [-2.177, 2.487, -14.611], [-1.118, 5.536, -14.435], [1.505, 6.434, -13.006], [2.511, 3.711, -12.994], [4.773, 5.616, -12.604], [-3.159, 4.335, -12.434], [-6.164, 3.661, -12.55], [-2.699, 2.104, -12.432], [-0.325, 3.436, -12.411], [-3.017, 1.851, -10.533], [-0.014, 7.102, -10.474], [-0.008, 1.715, -10.372], [1.56, 4.457, -10.39], [-1.532, 4.514, -10.308], [-4.678, 4.463, -10.289], [4.616, 4.334, -10.309], [1.576, 6.259, -9.868], [-1.567, 0.857, -9.815], [0.004, 3.541, -9.808], [-3.085, 3.584, -9.778], [-6.173, 3.524, -9.754], [-1.494, 6.245, -9.674], [3.043, 3.557, -9.682], [1.554, 6.232, -7.918], [-1.552, 0.879, -7.891], [0.005, 3.551, -7.882], [-3.08, 3.564, -7.873], [-6.164, 3.544, -7.857], [-1.523, 6.229, -7.822], [3.066, 3.558, -7.819], [-1.54, 2.664, -7.279], [-4.615, 2.665, -7.265], [0.026, 5.33, -7.266], [3.07, 5.343, -7.251], [-0.012, 0.014, -7.239], [1.528, 2.656, -7.243], [-3.072, 5.331, -7.239], [-4.614, 2.661, -5.354], [-3.074, 5.326, -5.342], [-1.538, 2.662, -5.36], [0.014, 5.328, -5.355], [-0.003, 0.004, -5.344], [1.535, 2.661, -5.345], [3.076, 5.336, -5.35], [-6.152, 3.55, -4.723], [3.076, 3.555, -4.725], [-3.076, 3.548, -4.726], [-1.532, 6.215, -4.726], [-1.539, 0.889, -4.722], [-0.002, 3.552, -4.726], [1.542, 6.218, -4.721], [-6.153, 3.553, -2.831], [3.077, 3.553, -2.831], [-3.077, 3.553, -2.831], [-1.538, 6.217, -2.831], [-1.538, 0.888, -2.831], [0.0, 3.553, -2.831], [1.538, 6.217, -2.831], [0.0, 1.776, -2.204], [1.538, 4.441, -2.204], [-4.615, 4.441, -2.204], [4.615, 4.441, -2.204], [-3.077, 1.776, -2.204], [-1.538, 4.441, -2.204], [0.0, 7.105, -2.204], [0.0, 1.776, -0.317], [1.538, 4.441, -0.317], [-4.615, 4.441, -0.317], [4.615, 4.441, -0.317], [-3.077, 1.776, -0.317], [-1.538, 4.441, -0.317], [0.0, 7.105, -0.317], [-4.615, 2.664, 0.307], [-3.077, 5.329, 0.307], [-1.538, 2.664, 0.307], [0.0, 5.329, 0.307], [0.0, 0.0, 0.307], [1.538, 2.664, 0.307], [3.077, 5.329, 0.307], [-4.615, 2.664, 2.2], [-3.077, 5.329, 2.2], [-1.538, 2.664, 2.2], [0.0, 5.329, 2.2], [0.0, 0.0, 2.2], [1.538, 2.664, 2.2], [3.077, 5.329, 2.2], [0.0, 1.776, 2.831], [1.538, 4.441, 2.831], [-4.615, 4.441, 2.831], [4.615, 4.441, 2.831], [-3.077, 1.776, 2.831], [-1.538, 4.441, 2.831], [0.0, 7.105, 2.831], [0.0, 1.774, 4.72], [1.537, 4.442, 4.715], [-4.618, 4.439, 4.716], [4.617, 4.441, 4.715], [-3.08, 1.77, 4.715], [-1.538, 4.436, 4.715], [0.004, 7.102, 4.715], [-6.153, 3.546, 5.35], [3.076, 3.557, 5.341], [-3.082, 3.545, 5.342], [-1.532, 6.213, 5.341], [-1.542, 0.888, 5.35], [0.003, 3.553, 5.35], [1.538, 6.215, 5.36], [-3.085, 3.536, 7.218], [3.069, 3.562, 7.216], [-1.526, 6.215, 7.216], [0.013, 3.551, 7.234], [-1.548, 0.891, 7.234], [-6.158, 3.536, 7.234], [1.54, 6.214, 7.252], [-3.078, 5.325, 7.791], [-1.533, 2.679, 7.844], [1.555, 2.645, 7.842], [6.13, 5.32, 7.847], [0.008, 5.327, 7.885], [-4.619, 2.652, 7.891], [3.071, 5.333, 7.894], [-3.084, 5.334, 9.624], [-1.522, 2.744, 9.731], [1.611, 2.601, 9.732], [6.078, 5.297, 9.742], [-0.004, 5.281, 9.794], [-4.656, 2.69, 9.808], [3.118, 5.345, 9.812], [0.102, 3.514, 10.398], [-1.557, 0.989, 10.424], [-3.082, 3.6, 10.409], [-1.568, 6.183, 10.414], [-6.239, 3.48, 10.409], [3.129, 3.537, 10.418], [1.537, 6.214, 10.559], [-0.002, 1.806, 11.898], [-3.063, 2.032, 12.105], [1.697, 4.298, 12.082], [-0.16, 6.936, 12.117], [-2.965, 5.274, 12.118], [-0.787, 4.246, 13.627], [-5.217, 4.029, 13.663], [4.621, 5.144, 13.748], [1.762, 6.067, 14.496], [-0.095, 2.097, 15.195], [-2.959, 5.074, 15.237], [-1.736, 7.436, 16.571], [-2.163, 3.066, 17.369], [2.13, 2.983, 17.384], [3.203, 5.657, 17.364], [-5.026, 2.896, 16.459], [-0.023, 4.917, 16.503], [-2.844, 5.653, 18.755], [0.231, 1.403, 19.042]]}, "structure_relaxed_in_r2scan": {"lattice_angstrom": [[6.153, 5.329, 0.0], [-7.692, 2.664, 0.0], [-4.376, -1.11, 36.107]], "species": ["Pb", "Pb", "Sc", "Sc", "Pb", "Sc", "Pb", "Sc", "Pb", "Sc", "Sc", "Sc", "C", "Sc", "Si", "Si", "Si", "Si", "Si", "Si", "Si", "C", "C", "C", "C", "C", "C", "C", "Si", "Si", "Si", "Si", "Si", "Si", "Si", "C", "C", "C", "C", "C", "C", "C", "Si", "Si", "Si", "Si", "Si", "Si", "Si", "C", "C", "C", "C", "C", "C", "C", "Si", "Si", "Si", "Si", "Si", "Si", "Si", "C", "C", "C", "C", "C", "C", "C", "Si", "Si", "Si", "Si", "Si", "Si", "Si", "C", "C", "C", "C", "C", "C", "C", "Si", "Si", "Si", "Si", "Si", "Si", "Si", "C", "C", "C", "C", "C", "C", "C", "Si", "Si", "Si", "Si", "Si", "Si", "Si", "C", "C", "C", "C", "C", "C", "C", "Si", "Si", "Si", "Si", "Si", "Si", "Si", "C", "C", "C", "C", "C", "C", "C", "Si", "Si", "Si", "Si", "Si", "Si", "Si", "C", "C", "C", "C", "C", "C", "C", "Sc", "Sc", "Sc", "Sc", "Sc", "Si", "Pb", "Pb", "Pb", "Sc", "Sc", "Pb", "Pb", "Pb", "Sc", "Sc", "Sc", "Sc", "Sc"], "cartesian_positions_angstrom": [[-1.206, 2.451, -17.28], [3.413, 5.038, -15.701], [0.11, 0.078, -15.812], [0.924, 3.475, -15.628], [-4.883, 3.67, -15.371], [-2.271, 2.475, -14.625], [-1.152, 5.501, -14.49], [1.436, 6.456, -13.086], [2.447, 3.736, -13.02], [4.721, 5.57, -12.769], [-3.165, 4.348, -12.433], [-6.178, 3.675, -12.578], [-2.702, 2.099, -12.44], [-0.35, 3.394, -12.41], [-3.006, 1.841, -10.525], [0.009, 7.101, -10.485], [-0.012, 1.695, -10.366], [1.579, 4.445, -10.393], [-1.534, 4.522, -10.318], [-4.675, 4.442, -10.298], [4.651, 4.37, -10.388], [1.592, 6.246, -9.848], [-1.567, 0.872, -9.764], [0.001, 3.537, -9.814], [-3.08, 3.577, -9.761], [-6.17, 3.523, -9.729], [-1.485, 6.247, -9.684], [3.075, 3.548, -9.702], [1.562, 6.229, -7.913], [-1.55, 0.884, -7.876], [0.006, 3.549, -7.886], [-3.075, 3.564, -7.869], [-6.16, 3.546, -7.847], [-1.515, 6.231, -7.836], [3.08, 3.558, -7.84], [-1.535, 2.669, -7.26], [-4.611, 2.665, -7.253], [0.029, 5.328, -7.262], [3.075, 5.337, -7.239], [-0.007, 0.011, -7.228], [1.537, 2.662, -7.242], [-3.065, 5.334, -7.236], [-4.612, 2.662, -5.353], [-3.073, 5.329, -5.346], [-1.535, 2.667, -5.356], [0.014, 5.328, -5.358], [-0.002, 0.005, -5.342], [1.537, 2.665, -5.348], [3.077, 5.335, -5.348], [-6.15, 3.553, -4.719], [3.078, 3.555, -4.721], [-3.075, 3.551, -4.722], [-1.531, 6.216, -4.723], [-1.538, 0.893, -4.718], [0.001, 3.554, -4.721], [1.541, 6.22, -4.717], [-6.153, 3.553, -2.831], [3.077, 3.553, -2.831], [-3.077, 3.553, -2.831], [-1.538, 6.217, -2.831], [-1.538, 0.888, -2.831], [0.0, 3.553, -2.831], [1.538, 6.217, -2.831], [0.0, 1.776, -2.204], [1.538, 4.441, -2.204], [-4.615, 4.441, -2.204], [4.615, 4.441, -2.204], [-3.077, 1.776, -2.204], [-1.538, 4.441, -2.204], [0.0, 7.105, -2.204], [0.0, 1.776, -0.317], [1.538, 4.441, -0.317], [-4.615, 4.441, -0.317], [4.615, 4.441, -0.317], [-3.077, 1.776, -0.317], [-1.538, 4.441, -0.317], [0.0, 7.105, -0.317], [-4.615, 2.664, 0.307], [-3.077, 5.329, 0.307], [-1.538, 2.664, 0.307], [0.0, 5.329, 0.307], [0.0, 0.0, 0.307], [1.538, 2.664, 0.307], [3.077, 5.329, 0.307], [-4.615, 2.664, 2.2], [-3.077, 5.329, 2.2], [-1.538, 2.664, 2.2], [0.0, 5.329, 2.2], [0.0, 0.0, 2.2], [1.538, 2.664, 2.2], [3.077, 5.329, 2.2], [0.0, 1.776, 2.831], [1.538, 4.441, 2.831], [-4.615, 4.441, 2.831], [4.615, 4.441, 2.831], [-3.077, 1.776, 2.831], [-1.538, 4.441, 2.831], [0.0, 7.105, 2.831], [-0.001, 1.776, 4.721], [1.537, 4.444, 4.716], [-4.619, 4.441, 4.718], [4.616, 4.443, 4.716], [-3.081, 1.774, 4.716], [-1.539, 4.438, 4.717], [0.002, 7.103, 4.716], [-6.155, 3.546, 5.349], [3.075, 3.56, 5.341], [-3.084, 3.548, 5.342], [-1.534, 6.214, 5.341], [-1.545, 0.89, 5.348], [0.002, 3.555, 5.348], [1.537, 6.217, 5.358], [-3.086, 3.543, 7.224], [3.07, 3.563, 7.222], [-1.532, 6.217, 7.222], [0.011, 3.555, 7.235], [-1.551, 0.894, 7.235], [-6.16, 3.539, 7.237], [1.537, 6.217, 7.253], [-3.079, 5.328, 7.806], [-1.534, 2.68, 7.84], [1.551, 2.648, 7.836], [6.127, 5.324, 7.844], [0.006, 5.331, 7.884], [-4.621, 2.655, 7.89], [3.068, 5.337, 7.892], [-3.091, 5.337, 9.653], [-1.533, 2.733, 9.727], [1.597, 2.619, 9.725], [6.089, 5.302, 9.737], [-0.012, 5.291, 9.793], [-4.652, 2.691, 9.806], [3.106, 5.336, 9.812], [0.087, 3.516, 10.382], [-1.559, 0.98, 10.419], [-3.084, 3.59, 10.4], [-1.569, 6.192, 10.404], [-6.235, 3.496, 10.393], [3.111, 3.541, 10.411], [1.53, 6.216, 10.553], [0.006, 1.801, 11.883], [-3.074, 2.014, 12.105], [1.665, 4.298, 12.102], [-0.17, 6.919, 12.129], [-2.959, 5.249, 12.163], [-0.801, 4.277, 13.635], [-5.22, 4.025, 13.696], [4.642, 5.148, 13.759], [1.788, 6.048, 14.538], [-0.079, 2.121, 15.168], [-2.94, 5.08, 15.279], [-1.688, 7.426, 16.571], [-2.135, 3.044, 17.358], [2.154, 2.99, 17.351], [3.248, 5.652, 17.359], [-4.999, 2.935, 16.498], [0.001, 4.879, 16.606], [-2.901, 5.617, 18.775], [0.301, 1.41, 19.045]]}}], "notes_on_the_results": {"notes": ["in its cell the two crystals have mixed, so the interface isn't abrupt: the barrier there is that of the mixed layer found, and not of the contact's own crystal and face, and the interface energy includes the heat of that reaction, as far as this thin cell and short search let it go", "the search could add or remove atoms at the chemical potentials given, as if from a reservoir, and the interface energy includes what that gained; had the two crystals been their only source, with pure elements left over, the same cells would give 1.20 J/m², or less if those elements reacted in turn"]}, "run_times": ["structure search with the learned potential PET-MAD (159 atoms): 721 s on 16 vCPUs (AMD EPYC).", "r²SCAN relaxation in our DFT code (159 atoms): 128 s on 16 vCPUs (Intel Xeon).", "r²SCAN single point in our DFT code (159 atoms): 434 s on 16 vCPUs (Intel Xeon)."]}